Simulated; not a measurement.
{"reaction": "[Ni(H₂O)₆]²⁺ + C₃H₁₀N₂ ⇌ [Ni(C₃H₁₀N₂)(H₂O)₄]²⁺ + 2 H₂O", "what": "Binding of C₃H₁₀N₂, to give Ni(II) with 1 × 1,3-diaminopropane, at a net charge of +2", "ligand": {"name": "1,3-diaminopropane", "as_a_neutral_molecule": "C₃H₁₀N₂", "SMILES_without_its_movable_protons,_and_with_its_donors_numbered": "[NH2:1]CCC[NH2:2]"}, "about": "An equilibrium in water at 25 °C and infinite dilution, of the sort that decides what wet etches, cleans and polishes dissolve and keep in solution. A complex here has one central atom, and is given in its lowest form found, with whatever number of bound waters that has. Ions and ligands are crossed to fill series, so many of these species would really precipitate, polymerise or react further, or form too slowly to be seen, and none of that is considered.", "series": ["Binding of C₃H₁₀N₂, to give M(II) with 1 × 1,3-diaminopropane, at a net charge of +2", "Binding of L, with a charge of 0, to give Ni(II) with 1 × L, at a net charge of +2", "Binding of C₃H₁₀N₂, to give Ni(II) with n × 1,3-diaminopropane, at a net charge of +2"], "method": {"solvent": "There are two models of the water, both inside a continuum. The fuller one gives each solute 12 explicit outer waters, beyond any that are bound to its centre. The other has no outer waters. The continuum has no hydrogen bonds, and hydrates small or highly charged ions too weakly, so without outer waters a reaction that neutralises charge is often too favourable by many powers of ten.", "structures": "The learned potential OrbMol-v2, with a cheap continuum and corrections from DFT, searched the number of bound waters, the donors, the protons' places, the shape and the conformation. The lowest forms were then relaxed in B3LYP-D4 by PySCF, in C-PCM water with SMD's radii, with def2-SVP on H to F, def2-TZVP on heavier atoms (less the main groups' f functions), and diffuse functions on N, chalcogens and halogens. They were ranked by their free energy in ωB97M-V, the main method, less 8 kJ/mol for each bound water, which is our estimate of its gain from outer waters. The lowest was given outer waters, as were any close second and any likely form with one or two more bound waters, which may last only among outer ones. The lowest of those was then taken, by that method and the potential's vibrations, or by DFT's own where those were in doubt. It's used in every method. The model with no outer waters uses the form from which that cluster was begun, which needn't be its own lowest. Except under its clusters, a species is described below as it is with no outer waters.", "outer_waters": "The learned potential searched about 250 arrangements of the outer waters on that form, and B3LYP-D4 relaxed the whole of the likeliest cluster in which the solute keeps its protons and ligands. Its vibrations are from one-sided differences of DFT's forces, less the potential's estimate of their anharmonic error. A solute X has the chemical potential of X(H₂O)₁₂, less that of (H₂O)₁₂ at a twelfth of the liquid's concentration. One minimum so stands for the liquid's many arrangements. Bound waters may come off as it relaxes, which leaves more than 12 outer ones, and those further ones are subtracted at water's own chemical potential. The solute's conformation isn't searched again among the waters, so it may keep an inner hydrogen bond that they would really open. A free ligand, or an ion with only water's ligands, usually has the mean of two or three independent searches. Any CCSD(T) value with outer waters is ωB97M-V's, plus what CCSD(T) changes in the reaction without them, in which each proton is for this counted as H₃O⁺ less H₂O. There is none if a species has another form among the waters.", "free_energies": "All methods share the terms for nuclear motion: a rigid rotor with B3LYP-D4's unscaled harmonic vibrations, from differences of its forces, with Grimme's free-rotor entropy for modes under about 100 cm⁻¹. Small imaginary wavenumbers, which waters' nearly free turns often give, count as real. The terms include the spin's multiplicity and the symmetry number, which for a complex and its clusters is that of its donors on the nearest ideal polyhedron, halved if it's chiral and its ligand isn't. A linear complex has the whole molecule's, if that is larger. Other forms, conformers and orbital degeneracy aren't counted. Solutes are at 1 mol/L, and water is the pure liquid.", "energies": "Final energies are single points by PySCF, in the def2-TZVPD basis with density fitting, in SMD's continuum of water at 25 °C, with SMD18's radii for Br and I and at least 2 Å for each metal. Elements past Kr have def2's scalar-relativistic core potentials, and there is no other relativity, no spin–orbit coupling and no counterpoise correction. The second continuum is C-PCM, with 1.2 times the van der Waals radii (1.32 Å for H, and at least 2.4 Å for metals) and no surface tensions. The values in a vacuum are on the same structures. There most ions with two or more negative charges don't bind their last electrons, which only the basis holds in. Open shells are unrestricted. Several fillings of the centre's open shell were tried where its levels lie close.", "water": "With outer waters, a water molecule's chemical potential is the step from (H₂O)₁₂ to (H₂O)₁₃, by the means of about 16 searches of each. Without them, it's that of one molecule in the continuum, at 55.34 mol/L.", "properties": "Charges, spins and Wiberg's bond orders are of ωB97M-V's orbitals in SMD, in intrinsic atomic orbitals that are built on the free atoms' Hartree–Fock orbitals. The frontier levels are that calculation's too, where the lowest empty one is often a diffuse state, and the dipole is about the centre of mass.", "tests": "Of 464 species that were searched again with twice the starts, 13 came out over 14 kJ/mol lower with outer waters, which is 2.5 powers of ten in a constant, and 13 as much higher. The largest fall was 25 kJ/mol. Of 925 searches of outer waters on ions that had several, 1 ended over 25 kJ/mol above their middle one, or the lower of two. Such a stray is left out, but wouldn't be noticed in a complex with a ligand, which nearly always has only one. In 189 reactions with no outer waters, ωB97M-V/def2-QZVPPD was 2.9 kJ/mol from the main method on average (4.2% of their free energies' mean size). In 189 reactions with no outer waters, ωB97M-V by Psi4 was 0.9 kJ/mol from the main method on average (1.3% of their free energies' mean size).", "runs": "The runs below include those on rival forms, whose warnings needn't apply to the forms that are used."}, "results": [{"model": "with 12 outer waters", "equation": "[Ni(H₂O)₆]²⁺ + C₃H₁₀N₂ ⇌ [Ni(C₃H₁₀N₂)(H₂O)₄]²⁺ + 2 H₂O", "known_error": "Against 553 binding constants that were measured, or follow from measured constants, ωB97M-V's values with 12 outer waters were 2.5 powers of ten off on average (50% of their mean size), with a mean error of +1.8. The other methods' average misses were: PBE0-D3(BJ) 3.3, r²SCAN-D4 2.9, CCSD(T) 2.5 (on 131). Between like-charged cases that differ only in the ion or the ligand, the 2741 changes were off by 67% of their measured mean size, and 92% of the 1754 of a power of ten or more had the right sign. Within one oxidation state, the 2708 changes were off by 67% of their measured mean size, and 92% of the 1736 of a power of ten or more had the right sign. The check of ωB97M-V, whose marks were 2 powers of ten, 50% and 85%, was missed. For the 172 with a ligand that we class, like this one, as binding by two donors, the mean error was +2.3, with a standard deviation of 1.8. For the 78 with this case's charges, the mean error was +2.4, with a standard deviation of 1.8. For the 43 with this ion, the mean error was +3.4, with a standard deviation of 2.5. For the 2 with this ligand, the mean error was +3.4.", "scatter": "Independent searches of one solute's outer waters scatter by about 6 kJ/mol, which here is a standard deviation of about 1.3 in the value.", "log₁₀ K of binding": {"ωB97M-V": 11.6, "PBE0-D3(BJ)": 12.9, "r²SCAN-D4": 11.4}, "agreement": "The 3 methods agree in sign, and span 1.5, or 13% of ωB97M-V's value. They share the structures and the model of the water, whose errors aren't in that spread."}, {"model": "with no outer waters", "equation": "[Ni(H₂O)₆]²⁺ + C₃H₁₀N₂ ⇌ [Ni(C₃H₁₀N₂)(H₂O)₄]²⁺ + 2 H₂O", "known_error": "Against 553 binding constants that were measured, or follow from measured constants, ωB97M-V's values with no outer waters were 9.3 powers of ten off on average (185% of their mean size), with a mean error of +9.3. The other methods' average misses were: PBE0-D3(BJ) 10.0, r²SCAN-D4 10.1, LC-ωPBE-D3(BJ) 10.4, CCSD(T) 9.1 (on 188). Between like-charged cases that differ only in the ion or the ligand, the 2741 changes were off by 121% of their measured mean size, and 93% of the 1754 of a power of ten or more had the right sign. Within one oxidation state, the 2708 changes were off by 120% of their measured mean size, and 93% of the 1736 of a power of ten or more had the right sign. The check of ωB97M-V, whose marks were 2 powers of ten, 50% and 85%, was missed. For the 172 with a ligand that we class, like this one, as binding by two donors, the mean error was +9.8, with a standard deviation of 4.6. For the 78 with this case's charges, the mean error was +4.3, with a standard deviation of 3.5. For the 43 with this ion, the mean error was +9.3, with a standard deviation of 5.4. For the 2 with this ligand, the mean error was +6.6.", "log₁₀ K of binding": {"ωB97M-V": 13.5, "PBE0-D3(BJ)": 15.0, "r²SCAN-D4": 14.1, "LC-ωPBE-D3(BJ)": 16.6}, "agreement": "The 4 methods agree in sign, and span 3.1, or 23% of ωB97M-V's value. They share the structures and the model of the water, whose errors aren't in that spread.", "in_another_continuum": {"ωB97M-V in C-PCM": 15.6}}], "free_energy's_parts_kJ_per_mol": {"ωB97M-V energy in a vacuum": -132.0, "ωB97M-V SMD solvation": 55.7, "B3LYP-D4 nuclear motion, with spin and symmetry": -1.0, "total with no outer waters": -77.2, "ωB97M-V change to the model with outer waters": 10.8, "total with 12 outer waters": -66.4}, "species": [{"species": "[Ni(H₂O)₆]²⁺", "spin": "triplet", "spins_tried": ["triplet"], "ωB97M-V_⟨S²⟩": 2.003, "coordination_number": 6, "shape": "octahedral", "bonds_to_the_centre": [{"donor": "H₂O", "B3LYP-D4_lengths_Å": [2.083, 2.084, 2.085, 2.086, 2.086, 2.088], "ωB97M-V_bond_orders": [0.17, 0.17, 0.17, 0.17, 0.17, 0.16]}], "ωB97M-V_charges_e": {"Ni": 1.42, "H₂O, on average": 0.1}, "ωB97M-V_spin_on_the_centre": 1.78, "most_positive_proton": {"on": "O", "ωB97M-V_charge_e": 0.436, "B3LYP-D4_bond_length_Å": 0.972}, "ωB97M-V_levels_eV": {"highest filled": -11.33, "lowest empty": 0.349}, "ωB97M-V_dipole_D": 3.65, "ωB97M-V_SMD_solvation_energy_kJ_per_mol": -916.6, "B3LYP-D4_zero_point_energy_kJ_per_mol": 390.5, "B3LYP-D4_symmetric_stretch_of_the_bonds_to_the_centre_cm⁻¹": 361, "symmetry_number": 24, "searched": {"relaxations by the learned potential": 264, "constitutions ranked by DFT": 7, "forms that DFT began to relax": 5}, "its_clusters_with_outer_waters": [{"hydrogen_bonds_given_to_the_outer_waters": 12, "hydrogen_bonds_taken_from_them": 6, "ωB97M-V_charge_on_them_e": 0.51, "B3LYP-D4_bonds_to_the_centre_Å": {"H₂O": [2.1, 2.103, 2.104, 2.112, 2.113, 2.114]}, "ωB97M-V_chemical_potential_less_that_with_no_outer_waters_kJ_per_mol": -19.2}, {"hydrogen_bonds_given_to_the_outer_waters": 12, "hydrogen_bonds_taken_from_them": 5, "ωB97M-V_charge_on_them_e": 0.55, "B3LYP-D4_bonds_to_the_centre_Å": {"H₂O": [2.098, 2.099, 2.101, 2.102, 2.119, 2.124]}, "ωB97M-V_chemical_potential_less_that_with_no_outer_waters_kJ_per_mol": -19.9}, {"hydrogen_bonds_given_to_the_outer_waters": 12, "hydrogen_bonds_taken_from_them": 5, "ωB97M-V_charge_on_them_e": 0.56, "B3LYP-D4_bonds_to_the_centre_Å": {"H₂O": [2.079, 2.094, 2.108, 2.108, 2.121, 2.14]}, "ωB97M-V_chemical_potential_less_that_with_no_outer_waters_kJ_per_mol": -19.3}]}, {"species": "C₃H₁₀N₂", "spin": "singlet", "most_positive_proton": {"on": "N", "ωB97M-V_charge_e": 0.289, "B3LYP-D4_bond_length_Å": 1.022}, "ωB97M-V_most_negative_donor's_charge_e": -0.72, "ωB97M-V_levels_eV": {"highest filled": -8.864, "lowest empty": 1.436}, "ωB97M-V_dipole_D": 2.44, "ωB97M-V_SMD_solvation_energy_kJ_per_mol": -39.0, "B3LYP-D4_zero_point_energy_kJ_per_mol": 362.8, "symmetry_number": 2, "searched": {"relaxations by the learned potential": 132, "constitutions ranked by DFT": 1, "forms that DFT began to relax": 5}, "its_clusters_with_outer_waters": [{"hydrogen_bonds_given_to_the_outer_waters": 0, "hydrogen_bonds_taken_from_them": 2, "ωB97M-V_charge_on_them_e": -0.26, "ωB97M-V_chemical_potential_less_that_with_no_outer_waters_kJ_per_mol": 13.5}, {"hydrogen_bonds_given_to_the_outer_waters": 0, "hydrogen_bonds_taken_from_them": 2, "ωB97M-V_charge_on_them_e": -0.23, "ωB97M-V_chemical_potential_less_that_with_no_outer_waters_kJ_per_mol": 12.5}, {"hydrogen_bonds_given_to_the_outer_waters": 1, "hydrogen_bonds_taken_from_them": 2, "ωB97M-V_charge_on_them_e": -0.23, "ωB97M-V_chemical_potential_less_that_with_no_outer_waters_kJ_per_mol": 10.0}]}, {"species": "[Ni(C₃H₁₀N₂)(H₂O)₄]²⁺", "spin": "triplet", "spins_tried": ["triplet", "singlet"], "ωB97M-V_⟨S²⟩": 2.003, "coordination_number": 6, "shape": "octahedral", "opposite_each_other": ["H₂O and H₂O", "H₂O and amine N of C₃H₁₀N₂", "H₂O and amine N of C₃H₁₀N₂"], "bonds_to_the_centre": [{"donor": "amine N of C₃H₁₀N₂", "B3LYP-D4_lengths_Å": [2.07, 2.072], "ωB97M-V_bond_orders": [0.25, 0.25]}, {"donor": "H₂O", "B3LYP-D4_lengths_Å": [2.124, 2.139, 2.142, 2.144], "ωB97M-V_bond_orders": [0.15, 0.14, 0.14, 0.14]}], "ωB97M-V_charges_e": {"Ni": 1.35, "C₃H₁₀N₂": 0.3, "H₂O, on average": 0.09}, "ωB97M-V_spin_on_the_centre": 1.74, "most_positive_proton": {"on": "O", "ωB97M-V_charge_e": 0.432, "B3LYP-D4_bond_length_Å": 0.971}, "ωB97M-V_levels_eV": {"highest filled": -9.473, "lowest empty": 0.494}, "ωB97M-V_dipole_D": 4.74, "ωB97M-V_SMD_solvation_energy_kJ_per_mol": -838.3, "B3LYP-D4_zero_point_energy_kJ_per_mol": 639.4, "symmetry_number": 2, "searched": {"relaxations by the learned potential": 352, "constitutions ranked by DFT": 23, "forms that DFT began to relax": 17}, "B3LYP-D4_harmonic_wavenumbers_cm⁻¹": "45 78 78 94 114 120 130 139 152 161 174 181 187 220 244 255 263 310 324 343 350 402 419 426 440 448 464 492 552 571 595 609 637 649 816 894 916 958 1024 1074 1087 1094 1132 1155 1249 1294 1322 1338 1377 1419 1424 1430 1478 1482 1582 1587 1588 1592 1598 1602 3026 3040 3042 3090 3097 3101 3465 3467 3533 3534 3751 3752 3753 3758 3826 3828 3828 3831", "B3LYP-D4_atoms_Å": "Ni 0.000 0.000 0.000; N -0.075 -1.771 1.069; C 1.180 -2.545 1.204; C 1.811 -2.874 -0.145; C 2.389 -1.683 -0.904; N 1.340 -0.757 -1.388; H -0.783 -2.355 0.616; H -0.445 -1.568 2.002; H 1.879 -1.951 1.812; H 0.982 -3.481 1.753; H 2.631 -3.587 0.033; H 1.076 -3.400 -0.782; H 3.068 -1.114 -0.251; H 2.986 -2.047 -1.757; H 1.782 0.038 -1.857; H 0.792 -1.228 -2.114; O 1.526 0.873 1.193; O -0.078 1.896 -0.999; O -1.375 0.903 1.371; O -1.692 -0.598 -1.165; H 2.277 0.294 1.397; H 1.178 1.147 2.057; H -0.317 1.841 -1.938; H 0.770 2.367 -0.979; H -1.777 1.706 1.001; H -2.123 0.350 1.652; H -1.544 -0.697 -2.119; H -2.436 0.022 -1.088", "its_clusters_with_outer_waters": [{"hydrogen_bonds_given_to_the_outer_waters": 8, "hydrogen_bonds_taken_from_them": 3, "ωB97M-V_charge_on_them_e": 0.41, "B3LYP-D4_bonds_to_the_centre_Å": {"amine N of C₃H₁₀N₂": [2.08, 2.086], "H₂O": [2.102, 2.163, 2.177, 2.184]}, "ωB97M-V_chemical_potential_less_that_with_no_outer_waters_kJ_per_mol": -14.7}], "the_first_cluster's_B3LYP-D4_atoms_Å": "Ni 0.000 0.000 0.000; N 0.171 -1.513 1.416; C 1.485 -2.174 1.566; C 1.995 -2.770 0.257; C 2.395 -1.748 -0.802; N 1.236 -1.009 -1.344; H -0.534 -2.222 1.201; H -0.101 -1.126 2.321; H 2.199 -1.427 1.941; H 1.416 -2.970 2.327; H 2.881 -3.382 0.488; H 1.239 -3.461 -0.158; H 3.092 -1.015 -0.370; H 2.927 -2.260 -1.623; H 1.573 -0.323 -2.022; H 0.655 -1.655 -1.885; O 1.636 1.025 0.830; O -0.302 1.625 -1.395; O -1.370 1.122 1.279; O -1.800 -0.872 -0.861; H 1.615 1.971 0.569; H 1.618 1.009 1.827; H -0.102 1.409 -2.340; H 0.236 2.411 -1.144; H -2.096 1.425 0.691; H -1.821 0.561 1.961; H -1.640 -1.185 -1.793; H -2.445 -0.142 -0.956; O -0.419 -0.608 4.606; H -0.199 -1.523 4.837; H -1.264 -0.660 4.101; O 1.612 0.943 3.513; H 0.892 0.378 3.873; H 1.405 1.856 3.821; O 2.753 0.191 -4.232; H 3.303 0.635 -3.567; H 2.906 -0.755 -4.081; O -1.197 -1.546 -3.390; H -0.780 -0.711 -3.713; H -1.935 -1.721 -3.993; O -2.952 -2.452 1.084; H -3.847 -2.743 0.856; H -2.624 -1.957 0.296; O 1.006 3.570 4.161; H 0.485 3.668 4.972; H 0.360 3.693 3.420; O 1.107 3.574 -0.109; H 0.495 3.815 0.634; H 1.638 4.359 -0.310; O -2.971 1.700 -0.874; H -2.102 1.942 -1.267; H -3.612 2.367 -1.160; O -0.600 3.691 1.970; H -0.898 2.764 1.812; H -1.412 4.249 1.921; O 0.110 0.813 -3.957; H -0.170 1.392 -4.683; H 1.069 0.619 -4.115; O -2.837 5.300 1.829; H -3.184 5.374 0.926; H -3.582 4.957 2.348; O -2.643 -0.558 3.000; H -3.496 -0.272 3.359; H -2.841 -1.294 2.362"}], "run_times": ["a search by a learned potential (OrbMol-v2, with a cheap continuum), with single points by B3LYP-D4 in C-PCM water in PySCF, 3 runs (3 to 19 atoms): 18 to 114 s each on 8 vCPUs (AMD EPYC, Intel Xeon).", "relaxation of the likeliest forms by B3LYP-D4 in C-PCM water, in PySCF, 2 runs (19 to 28 atoms): 481 to 1,079 s each on 8 vCPUs (AMD EPYC).", "a search by a learned potential (OrbMol-v2, with a cheap continuum), with single points and forces by B3LYP-D4 in C-PCM water in PySCF, 3 runs (19 to 31 atoms): 189 to 760 s each on 8 vCPUs (AMD EPYC).", "relaxation of the likeliest forms by B3LYP-D4 in C-PCM water, in PySCF, 2 runs (3 to 15 atoms): 17 to 188 s each on 4 vCPUs (AMD EPYC).", "vibrations by B3LYP-D4 in C-PCM water, in PySCF, 2 runs (3 to 15 atoms): 5 to 231 s each on 4 vCPUs (AMD EPYC).", "def2-TZVPD single points in PySCF, in four functionals in SMD water, and in ωB97M-V also in C-PCM and a vacuum, 15 runs (3 to 28 atoms): 11 to 1,952 s each on 4 vCPUs (AMD EPYC, Intel Xeon).", "vibrations by B3LYP-D4 in C-PCM water, in PySCF, 2 runs (19 to 28 atoms): 258 to 1,309 s each on 16 vCPUs (AMD EPYC).", "a search of outer waters by a learned potential (OrbMol-v2, with a cheap continuum), 7 runs (51 to 64 atoms): 633 to 1,250 s each on 32 vCPUs (AMD EPYC, Intel Xeon).", "relaxation with outer waters by B3LYP-D4 in C-PCM water, in PySCF, 6 runs (51 to 55 atoms): 582 to 1,260 s each on 16 vCPUs (AMD EPYC, Intel Xeon).", "vibrations with outer waters by B3LYP-D4 in C-PCM water, in PySCF, 17 runs (51 to 64 atoms): 1,627 to 2,631 s each on 32 vCPUs (AMD EPYC, Intel Xeon).", "def2-TZVPD single points in PySCF, in three functionals in SMD water, 6 runs (51 to 55 atoms): 637 to 1,486 s each on 16 vCPUs (AMD EPYC, Intel Xeon).", "relaxation of the likeliest forms by B3LYP-D4 in C-PCM water, in PySCF (31 atoms): 1,069 s on 16 vCPUs (AMD EPYC).", "relaxation with outer waters by B3LYP-D4 in C-PCM water, in PySCF (64 atoms): 1,429 s on 32 vCPUs (AMD EPYC).", "def2-TZVPD single points in PySCF, in three functionals in SMD water (64 atoms): 1,452 s on 32 vCPUs (AMD EPYC)."]}